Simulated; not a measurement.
{"material": "amorphous SiO₂/largely crystalline HfO₂ with an oxide layer of 50% Eu and 50% Nb", "family": "dipole layers between amorphous silica and largely crystalline hafnia", "design": {"dopant": "Eu", "codopant": "Nb", "share": 50}, "added_cations_1e14_per_cm2": {"Eu": 3.63, "Nb": 3.63}, "method": "Learned potentials made this structure. NEP89 quenched the two films, and PET-MAD relaxed them, and then, with every mass set to 25 u, melted the middle of the stack at 5000 K, held it at 3200 K for 4.5 ps, cooled it to 1400 K in 9 ps and then to 100 K, and relaxed it. r²SCAN in VASP at 420 eV (PAW, Γ point, dipole correction) then relaxed it for up to 12 steps, towards 0.12 eV/Å. Atoms tagged 0 stayed where the potentials put them, and those tagged 2 moved as one body. A threshold shift is the vacuum step of a blank, which is the same stack with a layer of HfO₂, less this stack's. The learned potential is poor for open 4f shells, so it melted Y in place of Eu, and only the DFT relaxation tells the two apart. There Eu is trivalent, with its 4f electrons held in the core, so their levels are left out of the gap. Our DFT code has no PAW file of Eu, Gd or Yb with 4f in the core, so VASP calculated these cells. The undoped ones are our DFT code's.", "check_against_measurements": "This method missed its check: for six elements, differences between mean shifts were 0.32 V off, where 0.25 was allowed and predicting no change gives 0.44. That supports a large change's direction, and not its size. The other quantities are unchecked. No measured shift was compared for Eu. No measured shift was compared for Nb.", "limits": "There is no silicon channel, gate metal or fixed charge, and the layer was put at the interface by hand. The potentials have no explicit long-range electrostatics. PET-MAD's energies favour large dipoles more than r²SCAN's do, so it probably exaggerates differences between layers. The slab's free faces can set its gap. The melt's height is fixed by an assumed volume for each oxide, which the added thickness mostly repeats.", "note": "This is one small glass. Its step scatters from glass to glass by 0.6 to 1.2 V, depending on the layer, so only the mean of many is a prediction. A state's shares are of its weight inside VASP's PAW spheres, and another division would give other shares.", "zero_of_the_shifts": "The blank only adds HfO₂ to HfO₂, which should shift nothing, yet its vacuum step lies 0.26 ± 0.05 V from that of the stack with no layer, for an unknown cause. So the zero of these shifts is unsure by about that much, and those from the blank were mostly more negative than the measured ones. This layer's mean shift is negative from the blank and positive from the stack with no layer, so the calculation doesn't show which way it moves a threshold.", "threshold_shift_of_all_cells_V": {"mean": -0.213, "standard_error": 0.067, "cells": 127, "mean_from_the_stack_with_no_layer": 0.052}, "r2SCAN": {"vacuum_step_hafnia_less_silica_eV": -1.318, "slab_gap_eV": 3.721, "highest_filled_state_shares": {"Si": 0.0, "O": 0.87, "Hf": 0.02, "Nb": 0.03, "Eu": 0.07}, "lowest_empty_state_shares": {"Si": 0.01, "O": 0.15, "Hf": 0.03, "Nb": 0.76, "Eu": 0.05}, "threshold_shift_V": -0.086, "largest_force_left_eV_per_angstrom": 0.042, "dopants": {"Eu": {"effective_coordination_number": 5.06, "oxygen_bond_angstrom": 2.289, "share_of_its_oxygens_on_Si": 0.53, "share_of_its_oxygens_on_Hf": 0.24}, "Nb": {"effective_coordination_number": 4.35, "oxygen_bond_angstrom": 1.93, "share_of_its_oxygens_on_Si": 0.06, "share_of_its_oxygens_on_Hf": 0.53}}, "Si_O_Si_bridges": 43, "oxygens_on_one_Si": 10, "O_O_bonds": 0}, "structure_from_the_learned_potentials": {"cell_angstrom": [10.5, 10.5, 29.0], "elements": "Si O Si O O Si Si O Si O O O O Si O Si O O O O Si O Si O O Si Si Si O O O O Si O O Si O O O Si O O O Si O Si O O O O O O O Si Si O O O O O O O Si Si Si O Si O O Si O O O Hf O O O Hf Hf O Hf O O O O O O O O O O Hf O O O Hf O O O Hf O O O O O Hf O O O Hf O Hf O Hf Hf O Hf O O O O O Hf Hf O Hf Hf O O O Hf O Hf Hf O O Hf O O O Hf O Hf Hf O O O O O O O O Nb O O O O Eu Nb O Eu Eu Nb O Nb Eu O O", "tags": "000011000110111111111010000111101010110101001101010011001110000000001100122111212212122122211111112122112221221221221211122211112212211221222111111111111111111111111111", "positions_angstrom": [[4.75, 7.036, 8.385], [2.42, 5.132, 5.639], [0.911, 1.338, 5.904], [9.968, 1.146, 5.135], [8.128, 0.374, 11.906], [7.336, 5.664, 9.06], [4.015, 5.354, 6.016], [6.361, 6.863, 8.595], [9.177, 10.267, 5.568], [10.189, 7.679, 9.535], [4.961, 1.096, 11.846], [8.077, 5.046, 7.737], [3.197, 2.955, 12.631], [3.976, 0.609, 10.601], [6.581, 4.539, 9.936], [0.971, 7.494, 12.715], [2.112, 3.934, 10.391], [4.529, 4.295, 16.742], [4.492, 0.895, 9.112], [2.026, 8.836, 9.257], [1.446, 4.734, 9.13], [4.184, 5.686, 7.625], [3.032, 8.314, 10.435], [8.884, 2.545, 7.849], [4.571, 6.675, 5.228], [6.017, 2.934, 5.991], [1.333, 4.062, 6.232], [4.743, 2.506, 12.718], [0.111, 8.838, 13.146], [7.873, 4.775, 12.528], [3.927, 9.547, 10.935], [9.097, 10.41, 7.208], [9.856, 6.318, 10.394], [2.568, 8.235, 5.247], [2.557, 1.336, 10.712], [8.727, 3.839, 6.876], [9.949, 6.24, 15.423], [6.976, 0.962, 9.504], [7.56, 3.459, 5.787], [5.886, 5.162, 16.594], [10.188, 4.301, 6.239], [5.673, 3.591, 12.046], [1.618, 2.688, 5.398], [0.97, 7.788, 8.6], [1.75, 6.313, 8.738], [8.17, 1.229, 10.54], [4.386, 8.223, 7.324], [8.11, 2.764, 10.993], [6.209, 0.022, 7.243], [9.552, 0.871, 9.689], [0.701, 8.116, 7.065], [10.209, 9.089, 5.047], [10.399, 4.953, 9.651], [2.026, 2.688, 11.483], [6.171, 10.5, 5.613], [0.667, 1.459, 7.503], [8.276, 6.296, 10.217], [6.068, 6.044, 15.304], [4.083, 7.244, 9.833], [5.818, 1.536, 5.152], [7.659, 10.104, 5.037], [1.819, 3.884, 7.754], [4.148, 8.184, 5.702], [5.887, 1.155, 8.353], [1.2, 8.951, 5.761], [4.926, 4.071, 5.599], [9.696, 1.158, 8.093], [5.078, 9.391, 5.112], [10.453, 6.482, 11.895], [7.105, 3.979, 11.389], [1.77, 10.483, 5.773], [5.759, 2.565, 7.562], [3.507, 6.0, 18.555], [4.294, 2.495, 23.538], [0.294, 9.498, 21.95], [6.683, 4.193, 20.262], [1.509, 2.416, 18.31], [5.423, 9.468, 19.84], [6.96, 7.745, 22.435], [4.97, 8.783, 14.36], [4.297, 5.994, 23.537], [3.151, 0.746, 23.96], [2.946, 7.832, 16.502], [5.593, 7.743, 23.908], [9.18, 2.581, 18.308], [0.296, 5.997, 21.95], [5.544, 9.497, 21.952], [8.358, 10.153, 14.439], [0.341, 4.245, 23.905], [8.07, 2.495, 22.147], [8.072, 5.995, 22.145], [2.844, 4.082, 18.198], [6.615, 7.567, 20.166], [9.414, 0.787, 20.223], [4.147, 4.085, 19.927], [5.073, 5.967, 19.89], [0.956, 6.761, 17.986], [1.458, 0.798, 20.311], [8.4, 4.245, 23.958], [10.46, 6.125, 19.681], [5.542, 2.496, 21.951], [3.152, 7.746, 23.959], [0.463, 8.704, 15.805], [1.35, 7.748, 20.313], [0.291, 2.494, 21.947], [9.546, 2.494, 23.534], [3.15, 4.246, 23.963], [8.338, 8.156, 16.487], [5.592, 4.244, 23.907], [9.548, 9.494, 23.538], [6.642, 2.292, 18.311], [9.545, 5.994, 23.535], [0.344, 0.746, 23.907], [7.947, 4.158, 18.646], [1.709, 4.245, 22.434], [2.822, 9.496, 22.148], [2.758, 0.728, 18.677], [5.544, 5.994, 21.95], [1.467, 9.554, 18.43], [8.871, 5.91, 18.273], [1.408, 4.442, 19.895], [8.402, 0.747, 23.962], [4.296, 9.495, 23.537], [6.959, 0.745, 22.436], [6.298, 5.723, 18.146], [0.044, 9.581, 19.859], [7.648, 7.602, 18.286], [1.872, 4.879, 16.469], [2.819, 2.496, 22.149], [2.823, 5.994, 22.148], [5.301, 2.412, 19.884], [5.592, 0.747, 23.909], [1.709, 0.744, 22.433], [2.685, 7.843, 18.628], [9.726, 10.447, 17.803], [8.071, 9.496, 22.154], [1.711, 7.745, 22.434], [6.716, 0.787, 20.365], [8.402, 7.742, 23.961], [0.343, 7.746, 23.906], [6.958, 4.245, 22.434], [9.419, 4.316, 20.104], [8.089, 0.831, 18.746], [0.132, 2.634, 19.796], [5.783, 7.926, 17.15], [8.09, 7.471, 13.74], [2.189, 7.784, 11.687], [4.206, 0.692, 20.145], [0.645, 2.266, 12.152], [4.049, 9.554, 18.245], [7.144, 4.045, 16.448], [1.619, 6.806, 14.037], [0.671, 10.444, 16.466], [0.144, 0.943, 15.054], [2.468, 0.458, 16.574], [5.615, 0.108, 16.031], [9.312, 8.014, 19.583], [6.254, 10.401, 13.755], [4.632, 8.893, 16.177], [5.35, 2.025, 14.141], [5.429, 2.253, 16.375], [7.978, 5.451, 14.484], [9.09, 8.471, 14.844], [4.03, 2.268, 18.123], [1.222, 6.51, 15.939], [10.099, 0.561, 12.968], [7.068, 9.593, 18.575], [4.138, 7.823, 20.126]]}, "structure_after_r2SCAN": {"cell_angstrom": [10.5, 10.5, 29.0], "elements": "Si O Si O O Si Si O Si O O O O Si O Si O O O O Si O Si O O Si Si Si O O O O Si O O Si O O O Si O O O Si O Si O O O O O O O Si Si O O O O O O O Si Si Si O Si O O Si O O O Hf O O O Hf Hf O Hf O O O O O O O O O O Hf O O O Hf O O O Hf O O O O O Hf O O O Hf O Hf O Hf Hf O Hf O O O O O Hf Hf O Hf Hf O O O Hf O Hf Hf O O Hf O O O Hf O Hf Hf O O O O O O O O Nb O O O O Eu Nb O Eu Eu Nb O Nb Eu O O", "tags": "000011000110111111111010000111101010110101001101010011001110000000001100122111212212122122211111112122112221221221221211122211112212211221222111111111111111111111111111", "positions_angstrom": [[4.75, 7.036, 8.385], [2.42, 5.132, 5.639], [0.911, 1.338, 5.904], [9.968, 1.146, 5.135], [8.109, 0.365, 11.871], [7.345, 5.676, 9.038], [4.015, 5.354, 6.016], [6.361, 6.863, 8.595], [9.177, 10.267, 5.568], [10.214, 7.679, 9.566], [4.947, 1.184, 11.767], [8.077, 5.046, 7.737], [3.187, 3.011, 12.626], [3.933, 0.662, 10.574], [6.59, 4.531, 9.868], [0.989, 7.528, 12.66], [2.22, 4.024, 10.355], [4.585, 4.585, 16.694], [4.472, 0.904, 9.087], [2.032, 8.867, 9.204], [1.478, 4.765, 9.112], [4.184, 5.686, 7.625], [3.032, 8.356, 10.389], [8.884, 2.545, 7.849], [4.571, 6.675, 5.228], [6.017, 2.934, 5.991], [1.333, 4.062, 6.232], [4.741, 2.586, 12.643], [0.165, 8.894, 13.055], [7.849, 4.854, 12.44], [3.866, 9.607, 10.942], [9.097, 10.41, 7.208], [9.86, 6.314, 10.413], [2.568, 8.235, 5.247], [2.518, 1.401, 10.719], [8.727, 3.839, 6.876], [10.006, 6.572, 15.305], [6.971, 0.962, 9.491], [7.56, 3.459, 5.787], [5.943, 5.444, 16.523], [10.188, 4.301, 6.239], [5.611, 3.701, 11.948], [1.618, 2.688, 5.398], [0.97, 7.788, 8.6], [1.766, 6.333, 8.706], [8.15, 1.241, 10.524], [4.386, 8.223, 7.324], [8.062, 2.763, 11.012], [6.209, 0.022, 7.243], [9.55, 0.893, 9.698], [0.701, 8.116, 7.065], [10.209, 9.089, 5.047], [10.437, 4.964, 9.668], [2.042, 2.806, 11.449], [6.171, 10.5, 5.613], [0.667, 1.459, 7.503], [8.286, 6.306, 10.189], [6.112, 6.323, 15.231], [4.1, 7.286, 9.827], [5.818, 1.536, 5.152], [7.659, 10.104, 5.037], [1.819, 3.884, 7.754], [4.148, 8.184, 5.702], [5.887, 1.155, 8.353], [1.2, 8.951, 5.761], [4.926, 4.071, 5.599], [9.696, 1.158, 8.093], [5.078, 9.391, 5.112], [10.424, 6.49, 11.931], [7.077, 4.017, 11.339], [1.77, 10.483, 5.773], [5.759, 2.565, 7.562], [3.556, 6.274, 18.497], [4.37, 2.795, 23.402], [0.37, 9.798, 21.814], [6.778, 4.47, 20.15], [1.589, 2.678, 18.208], [5.5, 9.746, 19.726], [7.036, 8.045, 22.3], [4.968, 8.954, 14.293], [4.373, 6.293, 23.401], [3.227, 1.045, 23.824], [2.978, 8.037, 16.445], [5.669, 8.043, 23.772], [9.26, 2.856, 18.207], [0.372, 6.297, 21.814], [5.621, 9.797, 21.816], [8.529, 10.404, 14.42], [0.418, 4.544, 23.769], [8.146, 2.795, 22.011], [8.149, 6.295, 22.009], [2.924, 4.346, 18.14], [6.683, 7.859, 20.074], [9.494, 1.07, 20.114], [4.252, 4.366, 19.82], [5.14, 6.252, 19.785], [1.009, 7.026, 17.928], [1.533, 1.072, 20.193], [8.477, 4.545, 23.822], [10.512, 6.415, 19.592], [5.618, 2.796, 21.815], [3.229, 8.046, 23.823], [0.588, 8.966, 15.7], [1.424, 8.047, 20.206], [0.367, 2.794, 21.811], [9.622, 2.794, 23.399], [3.226, 4.546, 23.827], [8.404, 8.421, 16.459], [5.668, 4.544, 23.771], [9.625, 9.794, 23.402], [6.735, 2.572, 18.209], [9.622, 6.294, 23.399], [0.42, 1.046, 23.771], [8.031, 4.433, 18.544], [1.785, 4.545, 22.298], [2.899, 9.796, 22.012], [2.85, 0.998, 18.594], [5.621, 6.294, 21.814], [1.55, 9.832, 18.33], [8.932, 6.194, 18.201], [1.5, 4.694, 19.826], [8.479, 1.047, 23.826], [4.372, 9.795, 23.401], [7.035, 1.045, 22.301], [6.377, 5.98, 18.07], [0.113, 9.87, 19.738], [7.722, 7.875, 18.23], [1.926, 5.098, 16.432], [2.896, 2.796, 22.013], [2.9, 6.294, 22.012], [5.394, 2.692, 19.77], [5.669, 1.047, 23.773], [1.785, 1.044, 22.297], [2.749, 8.11, 18.569], [9.807, 10.718, 17.71], [8.147, 9.795, 22.018], [1.787, 8.045, 22.298], [6.8, 1.089, 20.244], [8.478, 8.042, 23.826], [0.42, 8.046, 23.77], [7.035, 4.545, 22.298], [9.511, 4.588, 19.978], [8.175, 1.112, 18.645], [0.208, 2.911, 19.679], [5.837, 8.173, 17.159], [8.024, 7.754, 13.686], [2.156, 7.765, 11.575], [4.298, 0.973, 20.039], [0.611, 2.501, 12.054], [4.1, 9.82, 18.178], [7.204, 4.322, 16.355], [1.735, 6.911, 13.961], [0.791, 10.72, 16.363], [0.31, 1.206, 14.9], [2.634, 0.691, 16.473], [5.746, 0.296, 15.959], [9.395, 8.286, 19.512], [6.391, 10.483, 13.631], [4.688, 9.14, 16.121], [5.423, 2.132, 14.03], [5.491, 2.496, 16.261], [8.046, 5.649, 14.388], [9.177, 8.651, 14.793], [4.1, 2.538, 18.053], [1.339, 6.766, 15.884], [10.194, 0.665, 12.829], [7.168, 9.87, 18.508], [4.221, 8.108, 20.024]]}, "run_times": ["melt and quench of 2 cells with the learned potential PET-MAD, 64 runs (168 atoms): 2,501 to 6,194 s each on 4 vCPUs (AMD EPYC, Intel Xeon).", "r²SCAN relaxation in VASP, 128 runs (168 atoms): 1,434 to 18,487 s each on 16 vCPUs (AMD EPYC, Intel Xeon).", "HSE06 single point in VASP, 4 runs (168 atoms): 1,682 to 2,807 s each on 16 vCPUs (AMD EPYC, Intel Xeon)."]}